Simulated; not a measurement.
{"series": "NH* → H* + N* on Ru(10-15)", "what_changes": "the layer that covers the face", "about": "These values are gathered from the members' own records, and the series may have further members that aren't given here. A pair of members is compared in the methods that have both. The methods disagree on it if two put it in opposite orders, each by more than any stated margin, and it's otherwise too close to tell if one is within that margin. Signs are counted likewise. A percentage is null where the mean size is within the margin. Agreement between methods doesn't show that they're right.", "quantities": [{"quantity": "the top above the reactants, in eV", "methods_and_checks": ["Plane-wave PAW DFT. rev-vdW-DF2 made the structures and vibrations, from starts that learned potentials proposed, and r²SCAN+rVV10, optB88-vdW and RPBE are single points on those structures. optB88-vdW is close kin to rev-vdW-DF2, so their agreement shows little. RPBE has no dispersion, so it binds large fragments too weakly, to the slab and to each other. A star marks what is adsorbed. Energies are electronic, with no zero-point energy unless they say so. PET-MAD ran with D3 dispersion. A covered cell keeps its whole layer, and no barrier to getting through that is counted. Against 15 barriers of small molecules on Ru, Rh, Ir and NiAl, derived from measurements (three are those of functionals that match molecular beams, one of them RPBE), the mean absolute error was 0.41 eV (46% of the mean size) in rev-vdW-DF2, 0.50 (55%) in r²SCAN+rVV10, 0.35 (39%) in optB88-vdW and 0.16 (18%) in RPBE. On average rev-vdW-DF2 put the 7 from the gas 0.56 eV (77%) too low, the 5 splittings on the surface 0.29 eV (31%) too low and the 3 recombinations 0.28 eV (22%) too high. In rev-vdW-DF2, 29 differences between them of over 0.2 eV (0.87 on average) were 58% off, and 86% had the right sign. So rev-vdW-DF2 missed our pass mark (0.2 eV and 25%, with differences under 50% off and 85% right in sign). RPBE met it. Trends between faces are barely tested. No measured case had a halogen, a precursor or a large ligand, or was on Mo or a silicide. That check is of clean faces. Among spectators only two values were checked, water's binding among O on Ru and CO's barrier to burning among O on Rh (with 0.44 of a layer, against the measured 0.5), and the mean absolute error was 0.18 eV (20% of the mean size) in rev-vdW-DF2, 0.33 (37%) in r²SCAN+rVV10, 0.18 (21%) in optB88-vdW and 0.27 (30%) in RPBE. These are too few for a pass."], "members": [{"member": "none", "rev-vdW-DF2": 1.06, "r²SCAN+rVV10": 1.07, "optB88-vdW": 1.06, "RPBE": 1.09}, {"member": "NH*, 12 in the cell, or 8.9 a nm²", "note": "Its own record lists doubts. ", "rev-vdW-DF2": 0.9, "r²SCAN+rVV10": 0.91, "optB88-vdW": 0.95, "RPBE": 0.9}], "agreement": {"margin": 0.05, "all methods but RPBE": {"on_each_member's_sign": {"agree": 2, "disagree": 0}, "on_each_pair's_order": {"agree": 1, "disagree": 0}}, "all methods": {"on_each_member's_sign": {"agree": 2, "disagree": 0}, "on_each_pair's_order": {"agree": 1, "disagree": 0}}, "r²SCAN+rVV10 against rev-vdW-DF2": {"on_each_member's_sign": {"agree": 2, "disagree": 0}, "on_each_pair's_order": {"agree": 1, "disagree": 0}, "mean_difference": 0.01, "mean_absolute_difference_as_percent_of_the_mean_size": 1.0, "mean_absolute_difference_in_changes_between_members_as_percent_of_their_mean_size": 0.0}, "optB88-vdW against rev-vdW-DF2": {"on_each_member's_sign": {"agree": 2, "disagree": 0}, "on_each_pair's_order": {"agree": 1, "disagree": 0}, "mean_difference": 0.025, "mean_absolute_difference_as_percent_of_the_mean_size": 2.6, "mean_absolute_difference_in_changes_between_members_as_percent_of_their_mean_size": 31.2}, "RPBE against rev-vdW-DF2": {"on_each_member's_sign": {"agree": 2, "disagree": 0}, "on_each_pair's_order": {"agree": 1, "disagree": 0}, "mean_difference": 0.015, "mean_absolute_difference_as_percent_of_the_mean_size": 1.5, "mean_absolute_difference_in_changes_between_members_as_percent_of_their_mean_size": 18.8}}}]}